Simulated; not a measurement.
{"formula": "Sr3Ga2Al4", "space_group": "C2/m", "property": "orbital make-up of the electronic states", "method": {"name": "r²SCAN, with Löwdin's projections of the states", "program": "our DFT code", "known_error": "In our tests on 61 crystals, our DFT code and VASP agreed within 0.05 eV on a centre and 1 point on a share nine times in ten, but another choice of orbitals often changes a share by 10 to 60% of itself, and typically moves a centre by 0.1 eV, or by 0.3 for an early metal's d and 0.7 for a metal's p."}, "notes": ["Our DFT code projects the states on free atoms' orbitals, made orthogonal by Löwdin's method, and our own script averages over energy, so counts and shares are approximate.", "A shell's centre is the mean energy of the middle 80% of its filled states, over all its element's atoms, and its marks are the means around their 10% and 90% points. Its count includes its share of the bonds, so a formally empty shell has one too.", "Energies are from the Fermi level, and states are counted down to −17 eV. A shell may have gaps between its marks, so its centre is a mean and needn't be a level. Weight in a distant band can pull a mark far out, and the centre too.", "Densities of states are of both spins, and are converged to about 5%, except beside narrow peaks and in dips. Those at the Fermi level are averaged over about 0.1 eV, so beside a steep edge they take in its tail.", "The rest of the states lies in shells that aren't named, such as most elements' outer s, or in no orbital, as between the atoms. Most metals' empty p shells aren't projected on, so their neighbours' counts and shares take in part of that weight.", "The empty d shell of Sr is projected on for the shares, and not for the counts.", "The d shell of Sr is wide enough to take in part of the neighbours' states, so its weight at the Fermi level can be too high."], "values": {"filled_shells": {"Ga 4s": {"electrons_per_atom": 1.2, "centre_eV": -6.56, "lower_mark_eV": -8.2, "upper_mark_eV": -3.0}, "Ga 4p": {"electrons_per_atom": 2.6, "centre_eV": -2.38, "lower_mark_eV": -5.6, "upper_mark_eV": -0.6}, "Al 3p": {"electrons_per_atom": 2.5, "centre_eV": -2.17, "lower_mark_eV": -6.0, "upper_mark_eV": -0.5}}, "states_at_the_fermi_level_per_eV_per_atom": 0.34, "mean_states_per_eV_per_atom_in_ranges_from_the_fermi_level": {"−1.5 to 0 eV": 0.51, "−0.3 to 0 eV": 0.38, "0 to 0.3 eV": 0.31, "0 to 1.5 eV": 0.45}, "shares_at_the_fermi_level_percent": {"Al 3p": 42, "Sr 4d": 34, "Ga 4p": 16, "Ga 4s": 1, "the rest": 6}, "states_at_the_fermi_level_per_eV_per_atom_of_its_element": {"Sr 4d": 0.35, "Ga 4s": 0.02, "Ga 4p": 0.24, "Al 3p": 0.33}}, "structure": {"cell": {"a": 11.372, "b": 4.625, "c": 9.066, "beta": 104.42}, "sites": [["Sr", "2a", 0, 0, 0], ["Sr", "4i", 0.3676, 0, 0.3152], ["Ga", "4i", 0.3334, 0, 0.6756], ["Al", "4i", 0.1049, 0, 0.4311], ["Al", "4i", 0.2748, 0, 0.9386]], "relaxed_in": "r²SCAN", "starting_structure": "a calculated one from the Alexandria database"}, "ground_state": {"method": "r²SCAN", "program": "our DFT code", "energy_above_hull_meV_per_atom": 51, "magnetic_order": "none"}, "notes_on_the_results": {"notes": ["Within 1.5 eV of the Fermi level the density of states, per eV and atom and averaged over about 0.1 eV, is highest (0.75) at −1.40 eV. It stays above half of that from −2.43 to −0.28 eV, which reaches beyond those 1.5 eV. Within 1.5 eV of the Fermi level it is lowest (0.30) at +0.15 eV."]}, "run_times": {"this_property": ["Our DFT code, r²SCAN single point with density of states, 2 runs (9 atoms, 256 k-points, 2,048-point k-mesh for the density of states): 39 to 45 s each on 16 vCPUs (AMD EPYC).", "Of these, the runs added for the analysis of the shells (methods run: r²SCAN) used 10 vCPU-minutes.", "Of these, the runs added for the analysis of the Fermi level (methods run: r²SCAN) used 12 vCPU-minutes.", "A calculation may also rest on runs that weren't added for it."]}}